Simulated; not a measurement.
{"formula": "MgTi2CoIr2Al2", "space_group": "P-4m2", "property": "relaxed structure and formation energy", "method": {"name": "r²SCAN", "program": "dft", "known_error": "On magnetic metals in our tests, it missed measured formation enthalpies by 0.08 eV per atom and volumes by 2% on average. Its competing phases and elements may have used any of our builds. Put on one zero, their energies agreed within 0.13 meV per atom in nine of ten, but about one magnetic run in fifty ended in another state."}, "notes": ["A learned potential took the relaxation's first steps, and DFT finished it. No distortion of lower symmetry was looked for, except any that an order of spins or orbitals brings, so the crystal may be unstable against one.", "The values with spin–orbit coupling rest on a further run, with no atom moved and the spins started along c. All the others leave it out.", "The hull is built from a list of measured and predicted phases of these elements, in the same method. Most of those were relaxed by a learned potential and then loosely by DFT, which in a few left the potential's cell as it was.", "In our tests the cohesive energies of 22 transition metals missed by 0.4 eV per atom on average, and a compound carries its elements' errors in proportion.", "The states at the Fermi level are averaged over about 0.1 eV.", "A label such as Ir1 counts that element's sites, in the structure's order.", "Our list of phases has no other structure of this formula, so none was compared.", "r²SCAN puts the magnetic metals Cr, Fe and Co too low in energy beside many of their compounds, so one that has been made can seem unstable, most of all where that element is among its competing phases. In our tests, the formation energies of CoSb, Co₂P, Zr₂Co, HfCo₂, FeGe, FeSi and Cr₃Si lay about 0.1 to 0.2 eV per atom above measured ones, but those of Pt's alloys with Cr or Fe (CrPt₃, FePt, FePt₃ and Fe₃Pt) lay about as far below.", "r²SCAN can give a metal moments that are too large, or that the real one lacks, and can choose the wrong order."], "values": {"formation_energy_eV_per_atom": -0.779, "energy_above_hull_meV_per_atom": 38, "cohesive_energy_eV_per_atom": 5.43, "band_gap_eV": 0.0, "states_at_fermi_level_per_eV_per_atom": 0.42, "unenhanced_sommerfeld_coefficient_mJ_per_K2_per_mol_of_atoms": 0.99, "density_g_per_cm3": 8.96, "volume_Å3_per_atom": 14.3, "magnetic_order": "antiferromagnetic", "kind_of_order_is_decided_in_this_method": true, "net_moment_μB_per_formula_unit": 0.0, "formation_energy_with_spin_orbit_eV_per_atom": -0.775, "band_gap_with_spin_orbit_eV": 0.0, "states_at_fermi_level_with_spin_orbit_per_eV_per_atom": 0.43, "dimensions_of_bonding": 3, "is_polar": false, "nearest_neighbours_Å": {"Co–Al": 2.61, "Ir–Al": 2.61, "Ti–Co": 2.61, "Ti–Ir": 2.61, "Mg–Ti": 2.69}, "neighbours": {"Mg": "4 Ti at 2.69 Å, 4 Al at 2.69 Å and 6 Ir (4 at 3.05 and 2 at 3.08 Å)", "Ti": "2 Co at 2.61 Å, 4 Ir (2 at 2.61 and 2 at 2.69 Å), 2 Mg at 2.69 Å and 5 Al (1 at 2.94 and 4 at 3.05 Å)", "Co": "4 Al at 2.61 Å, 4 Ti at 2.61 Å and 6 Ir (4 at 3.05 and 2 at 3.08 Å)", "Ir1": "4 Ti at 2.69 Å, 4 Al at 2.69 Å, 4 Mg at 3.05 Å and 2 Co at 3.08 Å", "Ir2": "4 Al at 2.61 Å, 4 Ti at 2.61 Å, 4 Co at 3.05 Å and 2 Mg at 3.08 Å", "Al": "2 Co at 2.61 Å, 4 Ir (2 at 2.61 and 2 at 2.69 Å), 2 Mg at 2.69 Å and 5 Ti (1 at 2.94 and 4 at 3.05 Å)"}, "lowest_mixture_of_other_formulas": [{"formula": "TiCoIrAl", "space_group": "F-43m", "share_of_atoms": 0.5, "formation_energy_eV_per_atom": -0.901, "structure_is_from": "Alexandria"}, {"formula": "Ti13Ir8Al9", "space_group": "R3m", "share_of_atoms": 0.285, "formation_energy_eV_per_atom": -0.921, "structure_is_by_analogy": true}, {"formula": "Mg2IrAl", "space_group": "P6_3/mmc", "share_of_atoms": 0.152, "formation_energy_eV_per_atom": -0.562, "structure_is_from": "Alexandria"}, {"formula": "Mg44Ir7", "space_group": "F-43m", "share_of_atoms": 0.057, "formation_energy_eV_per_atom": -0.228, "structure_is_from": "the Materials Project"}, {"formula": "Ir2TiAl", "space_group": "I4/mmm", "share_of_atoms": 0.007, "formation_energy_eV_per_atom": -1.078, "structure_is_from": "OQMD"}], "energy_above_that_mixture_meV_per_atom": 38}, "structure": {"cell": {"a": 4.31, "c": 6.158}, "sites": [["Mg", "1a", 0, 0, 0], ["Ti", "2g", 0, 0.5, 0.2609], ["Co", "1c", 0.5, 0.5, 0.5], ["Ir", "1b", 0.5, 0.5, 0], ["Ir", "1d", 0, 0, 0.5], ["Al", "2g", 0, 0.5, 0.7382]], "relaxed_in": "r²SCAN", "before_relaxation": {"source": "a calculated one from the Open Quantum Materials Database", "space_group": "P-4m2", "cell": {"a": 4.324, "c": 6.168}, "sites": [["Mg", "1a", 0, 0, 0], ["Ti", "2g", 0, 0.5, 0.2618], ["Co", "1c", 0.5, 0.5, 0.5], ["Ir", "1b", 0.5, 0.5, 0], ["Ir", "1d", 0, 0, 0.5], ["Al", "2g", 0, 0.5, 0.7394]]}}, "notes_on_the_results": {"notes": ["The formation energy is relative to hcp Mg, ω-Ti (lower in r²SCAN than its usual form), ferromagnetic fcc Co (lower in r²SCAN than its usual form), fcc Ir and fcc Al."]}, "run_times": {"relaxation_and_ground_state": ["The learned potential PET-OMat, first guess at the structure, which DFT may not use (8 atoms): 9 s on 4 vCPUs (AMD EPYC).", "r²SCAN single point, 10 runs: from 10 s (8 atoms, 392 k-points, light settings) to 36 s (8 atoms, 768 k-points, spin-polarised) on 4 vCPUs (AMD EPYC), summing to 3.5 min.", "r²SCAN single point, 3 runs (16 atoms, spin-polarised): from 19 s (256 k-points, light settings) to 27 s (384 k-points) on 16 vCPUs (AMD EPYC), summing to 66 s.", "r²SCAN relaxation (8 atoms, 360 k-points, spin-polarised, 5 steps): 12 s on 16 vCPUs (AMD EPYC).", "r²SCAN single point with band energies (16 atoms, 384 k-points, bands at 113 k-points, spin-polarised): 43 s on 16 vCPUs (AMD EPYC).", "r²SCAN single point with density of states (16 atoms, 5×5×5 k-mesh, 10×10×10 k-mesh for the density of states, spin-polarised): 28 s on 16 vCPUs (AMD EPYC).", "r²SCAN+SOC single point with density of states (16 atoms, 5×5×5 k-mesh, 10×10×10 k-mesh for the density of states): 55 s on 16 vCPUs (AMD EPYC).", "Together these used 69 vCPU-minutes."]}}